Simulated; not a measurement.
{"formula": "Ta6Mn5Co", "space_group": "Immm", "property": "magnetic moments under pressure", "method": {"name": "r²SCAN, from cells of slightly less and more volume with the shape and atoms relaxed, at 0 K", "program": "dft", "known_error": "In our tests of r²SCAN on three strongly magnetic metals, the net moment's fall with pressure was within 12% of the measured one in two of them, but three times too small in YFe₂, and in 29 crystals whose d ln m/d ln V was 1 or more, another meta-GGA found no magnetic order in half, and typically differed by a factor of two in the rest."}, "notes": ["The values leave out spin–orbit coupling.", "The remaining notes are on the crystal's structure and ground state.", "r²SCAN puts the magnetic metals Cr, Fe and Co too low in energy beside many of their compounds, so one that has been made can seem unstable, most of all where that element is among its competing phases.", "r²SCAN can give a metal moments that are too large, or that the real one lacks, and can choose the wrong order."], "caution": "The crystal's structure or ground state is in some doubt; see the notes after the results.", "values": {"log_moment_slope_with_log_volume": 0.78, "hydrostatic_bulk_modulus_GPa": 246}, "structure": {"cell": {"a": 4.313, "b": 6.096, "c": 12.937}, "sites": [["Ta", "4g", 0, 0.2485, 0], ["Ta", "8l", 0, 0.2505, 0.3328], ["Mn", "2b", 0, 0.5, 0.5], ["Mn", "4i", 0, 0, 0.1669], ["Mn", "4j", 0.5, 0, 0.3339], ["Co", "2c", 0.5, 0.5, 0]], "relaxed_in": "r²SCAN", "starting_structure": "a calculated one from the Alexandria database"}, "ground_state": {"method": "r²SCAN", "program": "dft", "energy_above_hull_meV_per_atom": 17, "magnetic_order": "ferromagnetic", "kind_of_order_is_decided_in_this_method": false}, "notes_on_the_results": {"notes": ["With 2% less and more volume (steps of 0.02 in ln V), and the shape and atoms relaxed, in the same magnetic order, the pressure changes by +5.12 and −4.72 GPa, which is a bulk modulus of 246 GPa. Each 1% of volume changes a by 0.33%, b by 0.34% and c by 0.33%.", "The integral of the spin density's size, which is 0.20 μB per atom, changes by −1.56% when squeezed and by +1.56% when stretched, so d ln m/d ln V is 0.78. The net moment changes by −0.017 and +0.019 μB per formula unit.", "The remaining notes are on the crystal's structure and ground state.", "The magnetic order is undecided, since the lowest states are too close to rank with confidence."]}, "run_times": {"this_property": ["r²SCAN relaxation in a fixed cell, 6 runs (12 atoms, 540 k-points, spin-polarised): from 30 s (1 step) to 85 s (3 steps) on 16 vCPUs, summing to 5.8 min."]}}